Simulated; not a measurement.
{"formula": "AgSn(SO4)2", "space_group": "R-3", "property": "band gap and magnetic moments under pressure", "method": {"name": "r²SCAN, from cells of slightly less and more volume with the shape and atoms relaxed, at 0 K", "program": "dft", "known_error": "In our tests of r²SCAN on nine mostly stiff crystals without moments, the gap's dE/d ln V was on average 1.0 eV from the measured one and its dE/dP 7 meV per GPa, though a soft crystal's error per GPa can be many times that, and those tests say nothing of a magnet's slopes."}, "notes": ["The slopes leave out spin–orbit coupling, which can change them.", "The remaining notes are on the crystal's structure and ground state.", "r²SCAN can choose the wrong magnetic order, or give one to a crystal that really has none."], "caution": "Some of these results are doubtful; see the notes after them.", "values": {"gap_slope_with_pressure_meV_per_GPa": 1.4, "gap_slope_with_log_volume_eV": -0.06, "least_direct_gap_slope_with_log_volume_eV": -0.16, "log_moment_slope_with_log_volume": 0.08, "hydrostatic_bulk_modulus_GPa": 41.5}, "structure": {"cell": {"a": 4.923, "c": 21.672}, "sites": [["Ag", "3a", 0, 0, 0], ["Sn", "3b", 0, 0, 0.5], ["S", "6c", 0, 0, 0.2529], ["O", "6c", 0, 0, 0.3197], ["O", "18f", 0.0093, 0.2897, 0.7714]], "relaxed_in": "r²SCAN", "starting_structure": "a calculated one from the Alexandria database"}, "ground_state": {"method": "r²SCAN", "program": "dft", "energy_above_hull_meV_per_atom": 108, "band_gap_eV": 0.35, "band_gap_with_spin_orbit_eV": 0.35, "magnetic_order": "antiferromagnetic"}, "notes_on_the_results": {"notes": ["With 1% less and more volume (steps of 0.01 in ln V), and the shape and atoms relaxed, in the same magnetic order, the pressure changes by +0.43 and −0.40 GPa, which is a bulk modulus of 41.5 GPa. Each 1% of volume changes a by 0.14% and c by 0.71%.", "The r²SCAN gap changes by +1 meV when squeezed and by −1 meV when stretched, so dE/d ln V is −0.06 eV and dE/dP is 1.4 meV per GPa.", "The least direct gap changes by +2 meV when squeezed and by −2 meV when stretched, so its dE/d ln V is −0.16 eV and its dE/dP is 3.9 meV per GPa.", "The integral of the spin density's size, which is 0.09 μB per atom, changes by −0.09% when squeezed and by +0.08% when stretched, so d ln m/d ln V is 0.08.", "A slope of under 1 eV in the volume is within the method's error, so even its sign is unsure.", "The remaining notes are on the crystal's structure and ground state.", "In r²SCAN, a gap as narrow as this crystal's is often half the real one, or less."]}, "run_times": {"this_property": ["r²SCAN relaxation in a fixed cell, 5 runs (24 atoms, 128 k-points, spin-polarised): from 11 s (1 step) to 38 s (6 steps) on 16 vCPUs (AMD EPYC), summing to 1.9 min.", "r²SCAN single point with band energies, 3 runs (24 atoms, 128 k-points, bands at 28 k-points, spin-polarised): 13 to 16 s each on 16 vCPUs, summing to 43 s.", "Together these used 41 vCPU-minutes."]}}